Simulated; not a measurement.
{"formula": "ScNi5B2", "space_group": "Immm", "property": "relaxed structure and formation energy", "method": {"name": "r²SCAN", "program": "dft", "known_error": "On alloys and other crystals with few anions or none in our tests, it missed measured formation enthalpies by 0.05 eV per atom and volumes by 1.5% on average. Its competing phases and elements may have used one too. Put on one zero, their energies agreed within 0.13 meV per atom in nine of ten, but about one magnetic run in fifty ended in another state."}, "notes": ["A learned potential took the relaxation's first steps, and DFT finished it. No distortion of lower symmetry was looked for, except any that an order of spins or orbitals brings, so the crystal may be unstable against one.", "The hull is built from a list of measured and predicted phases of these elements, in the same method. Most of those were relaxed by a learned potential and then loosely by DFT, which in a few left the potential's cell as it was.", "In our tests the cohesive energies of 22 transition metals missed by 0.4 eV per atom on average, and a compound carries its elements' errors in proportion.", "The states at the Fermi level are averaged over about 0.1 eV.", "A label such as Ni1 counts that element's sites, in the structure's order.", "The formation energy is relative to hcp Sc (ferromagnetic in r²SCAN, unlike the real metal; the moments lower that metal by about 40 meV per Sc atom), ferromagnetic fcc Ni and α-rhombohedral B.", "Our list of phases has no other structure of this formula, so none was compared."], "values": {"formation_energy_eV_per_atom": -0.44, "energy_above_hull_meV_per_atom": 33, "cohesive_energy_eV_per_atom": 5.4, "band_gap_eV": 0.0, "states_at_fermi_level_per_eV_per_atom": 0.57, "unenhanced_sommerfeld_coefficient_mJ_per_K2_per_mol_of_atoms": 1.34, "density_g_per_cm3": 7.18, "volume_Å3_per_atom": 10.41, "magnetic_order": "none", "dimensions_of_bonding": 3, "is_polar": false, "nearest_neighbours_Å": {"Ni–B": 2.0, "Sc–B": 2.69}, "neighbours": {"Sc": "4 B at 2.69 Å, 14 Ni (8 at 2.80, 2 at 3.02 and 4 at 3.05 Å) and 2 Sc at 3.37 Å", "Ni1": "2 B at 2.00 Å (180° apart), 8 Ni at 2.42 Å and 2 Sc at 3.02 Å", "Ni2": "3 B (1 at 2.02 and 2 at 2.18 Å), 6 Ni at 2.35 to 2.54 Å and 3 Sc (2 at 2.80 and 1 at 3.05 Å)", "B": "7 Ni (1 at 2.00, 2 at 2.02 and 4 at 2.18 Å) and 2 Sc at 2.69 Å"}, "lowest_mixture_of_other_formulas": [{"formula": "Sc3Ni20B6", "space_group": "Fm-3m", "share_of_atoms": 0.906, "formation_energy_eV_per_atom": -0.429, "structure_is_from": "the Materials Project"}, {"formula": "ScB2", "space_group": "P6/mmm", "share_of_atoms": 0.094, "formation_energy_eV_per_atom": -0.903, "structure_is_from": "the Materials Project"}], "energy_above_that_mixture_meV_per_atom": 33}, "structure": {"cell": {"a": 3.372, "b": 6.043, "c": 8.175}, "sites": [["Sc", "2a", 0, 0, 0], ["Ni", "2d", 0.5, 0, 0.5], ["Ni", "8l", 0, 0.1946, 0.3446], ["B", "4j", 0.5, 0, 0.2558]], "relaxed_in": "r²SCAN", "before_relaxation": {"source": "a calculated one from the Alexandria database", "space_group": "Immm", "cell": {"a": 3.407, "b": 6.09, "c": 8.248}, "sites": [["Sc", "2a", 0, 0, 0], ["Ni", "2d", 0.5, 0, 0.5], ["Ni", "8l", 0, 0.1954, 0.3446], ["B", "4j", 0.5, 0, 0.256]]}}, "notes_on_the_results": {"notes": ["The relaxed crystal is itself among the listed phases, one from Alexandria.", "No lower state came from starting with parallel or opposed spins."]}, "run_times": {"relaxation_and_ground_state": ["The learned potential PET-OMat, first guess at the structure, which DFT may not use (8 atoms): 19 s on 4 vCPUs (AMD EPYC).", "r²SCAN single point, 10 runs (8 atoms): from 7 s (432 k-points, light settings) to 24 s (432 k-points, spin-polarised, light settings) on 4 vCPUs (AMD EPYC), summing to 2.5 min.", "r²SCAN single point (16 atoms, 216 k-points, spin-polarised, light settings): 13 s on 16 vCPUs (AMD EPYC).", "r²SCAN relaxation (8 atoms, 576 k-points, 7 steps): 10 s on 16 vCPUs (AMD EPYC).", "r²SCAN single point with band energies (8 atoms, 576 k-points, bands at 398 k-points): 10 s on 16 vCPUs (AMD EPYC).", "Together these used 20 vCPU-minutes."]}}